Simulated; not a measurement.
{"formula": "LiLa2SbO6", "space_group": "P2_1/c", "property": "surface energy and band edges", "of": {"face": "(0 1 0)", "termination": "O, with O at 0.49 Å beneath it as cut"}, "method": {"name": "r²SCAN on a slab, with HSE06 for the band edges that are marked so", "program": "dft", "known_error": "In our tests on ten faces, ionisation energies were on average 0.4 eV off in HSE06 and 0.8 in r²SCAN, and up to 1.1 and 1.7 too low (MgO), and seven faces' affinities 0.3 and 0.4 eV off on average, and up to 0.9 and 1.2; the surface energy is untested."}, "notes": ["The band edges are the crystal's own, and leave out the face's states in the gap.", "The cut isn't flat, but goes round some atoms.", "The cut breaks 17.8 La–O (2.43 to 2.84 Å) and 8.9 Li–O (2.16 Å) bonds per nm², for the two new faces together.", "The slab is bare and stoichiometric. A learned potential (PET-OMat) chose its cut and starting positions, from which r²SCAN relaxed it, with its middle held. A reconstruction may have been missed.", "The values leave out spin–orbit coupling.", "The remaining notes are on the crystal's structure and ground state.", "The gap in r²SCAN is typically 20 to 30% too narrow, by our tests."], "caution": "Some of these results are doubtful; see the notes after them.", "values": {"surface_energy_J_per_m2": 1.19, "ionisation_energy_eV": 6.65, "electron_affinity_eV": 1.73, "ionisation_energy_hse06_eV": 7.38, "electron_affinity_hse06_eV": 1.38, "gap_at_face_eV": 3.76, "filled_surface_states_above_valence_top_eV": 0.41, "empty_surface_states_below_conduction_bottom_eV": 0.76, "tensile_surface_stress_averaged_over_directions_N_per_m": -0.3, "outer_atoms_move_out_from_slab_middle_A": {"O": -0.26}}, "structure": {"cell": {"a": 5.625, "b": 5.734, "c": 9.744, "beta": 125.01}, "sites": [["Li", "2a", 0, 0, 0], ["La", "4e", 0.2383, 0.0452, 0.749], ["Sb", "2d", 0.5, 0, 0.5], ["O", "4e", 0.1725, 0.1969, 0.4549], ["O", "4e", 0.2566, 0.718, 0.4507], ["O", "4e", 0.349, 0.0264, 0.2598]], "relaxed_in": "r²SCAN", "starting_structure": "a measured one from the Crystallography Open Database", "slab": {"atoms": 60, "thickness_A": 17.2, "surface_cell": {"a": 5.62, "b": 7.98, "gamma": 90.2}}}, "ground_state": {"method": "r²SCAN", "program": "dft", "energy_above_hull_meV_per_atom": 0, "magnetic_order": "none"}, "notes_on_the_results": {"notes": ["The surface stress isn't converged with thickness: a thinner slab gives -1.0 N/m.", "Another cut of this face gives 1.25 J/m²."]}, "run_times": {"this_property": ["The learned potential PET-OMat, first guess at the structure, which DFT may not use (20 atoms): 11 s on 4 vCPUs (AMD EPYC).", "The learned potential PET-OMat, screening and relaxations of candidate slabs, 3 runs (at most 128 atoms): from 2.2 min (1 face) to 16 min (14 faces) on 16 vCPUs (AMD EPYC), summing to 20 min.", "r²SCAN single point, 12 runs (cell with vacuum): from 15 s (40 atoms, 12 k-points) to 78 s (100 atoms, 12 k-points) on 16 vCPUs, summing to 5.8 min.", "r²SCAN single point, 7 runs: from 14 s (20 atoms, 60 k-points) to 34 s (20 atoms, 72 k-points) on 4 vCPUs, summing to 2.8 min.", "r²SCAN relaxation in a fixed cell, 10 runs (cell with vacuum): from 20 s (40 atoms, 9 k-points, 7 steps) to 98 s (100 atoms, 6 k-points, 9 steps) on 16 vCPUs, summing to 7.0 min.", "r²SCAN single point with band energies, 5 runs (12 k-points, cell with vacuum): from 58 s (60 atoms, bands at 22 k-points) to 2.3 min (100 atoms, bands at 22 k-points) on 16 vCPUs (AMD EPYC), summing to 7.3 min.", "r²SCAN single point with band energies, 2 runs (20 atoms, bands at 1 k-point): 22 s (24 k-points) and 25 s (36 k-points) on 4 vCPUs (Intel Xeon).", "HSE06 single point with band energies (20 atoms, 24 k-points, bands at 4 k-points): 15 s on 16 vCPUs (AMD EPYC).", "HSE06 single point, 5 runs (6 k-points, cell with vacuum): from 53 s (40 atoms) to 2.0 min (60 atoms) on 16 vCPUs, summing to 5.8 min.", "Together these used 13 vCPU-hours.", "These runs were for 5 cuts of its faces together."]}}